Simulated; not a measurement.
{"formula": "KMo3O9", "space_group": "C2/m", "property": "relaxed structure and ground state", "method": {"name": "r²SCAN0", "program": "dft", "in_general": "The crystal is relaxed with density functional theory in a plane-wave PAW code, using r²SCAN0, a hybrid of r²SCAN with a quarter of exact exchange, with spin. DFT starts from a learned potential's guess (PET-MAD or PET-OMat) where that lies near the starting structure, and from the starting structure too where the guess goes far. A few collinear magnetic orders are tried wherever a moment survives, and the relaxation keeps the starting symmetry unless such an order lowers it. All this is at 0 K, for perfectly ordered crystals, without zero-point energy, spin–orbit coupling, a Hubbard U or long-range dispersion forces. Here r²SCAN relaxes each crystal first and searches its magnetic orders. r²SCAN0 then relaxes it again on a coarser k-mesh, and its energy is corrected to the usual mesh by the change that r²SCAN shows between the two. In HSE06, where we tested it, that leaves an error of about 2 meV per atom in an insulator, and up to 20 in a metal. Where both functionals give a crystal no moments and a gap of over 0.15 eV, and r²SCAN shows that the coarser mesh displaces its structure, that is corrected in the same way.", "caveats": ["Here k is in the reciprocal axes of the conventional cell. r²SCAN0 is meant for wide gaps. In our tests, those that it put under 5 eV were 0.8 eV too wide on average."]}, "values": {"volume_Å3_per_atom": 13.57, "density_g_per_cm3": 4.43, "formation_energy_eV_per_atom": -2.065, "band_gap_eV": 1.75, "least_direct_gap_eV": 1.78, "magnetic_order": "none"}, "structure": {"cell": {"a": 14.611, "b": 7.61, "c": 6.355, "beta": 92.65}, "sites": [["K", "4i", 0.1916, 0, 0.8362], ["Mo", "4i", 0.3779, 0, 0.3617], ["Mo", "8j", 0.0593, 0.2394, 0.2659], ["O", "4g", 0, 0.2414, 0], ["O", "4i", 0.0378, 0, 0.2939], ["O", "4i", 0.2784, 0, 0.4836], ["O", "4i", 0.3492, 0, 0.1029], ["O", "4i", 0.4616, 0, 0.6933], ["O", "8j", 0.0819, 0.2633, 0.5866], ["O", "8j", 0.1677, 0.2364, 0.1997]], "relaxed_in": "r²SCAN0", "starting_structure": "a measured one from the Crystallography Open Database", "before_relaxation": {"space_group": "C2/m", "cell": {"a": 14.299, "b": 7.737, "c": 6.394, "beta": 92.62}, "sites": [["K", "4i", 0.183, 0, 0.8351], ["Mo", "4i", 0.377, 0, 0.3594], ["Mo", "8j", 0.0601, 0.2396, 0.269], ["O", "4g", 0, 0.2415, 0], ["O", "4i", 0.0401, 0, 0.2951], ["O", "4i", 0.2739, 0, 0.4824], ["O", "4i", 0.3473, 0, 0.0967], ["O", "4i", 0.4615, 0, 0.6897], ["O", "8j", 0.0835, 0.2622, 0.5911], ["O", "8j", 0.1726, 0.2412, 0.2037]]}}, "measured": ["Measured at an unlisted temperature: a = 14.299 Å, b = 7.737 Å, c = 6.394 Å and β = 92.62° (Zeitschrift für Naturforschung B 32, 365, 1977; COD 7221173). The relaxed volume is 0.1% smaller. In the measured cell, the relaxed fractional coordinates put every atom within 0.13 Å of its measured place."], "notes_on_the_results": {"notes": ["Relaxed KMo₃O₉: space group C2/m, 26 atoms in the primitive cell, 13.57 Å³ per atom, 4.43 g/cm³", "Neighbours: K has 9 O (8 at 2.63 to 2.98 and 1 at 3.41 Å) [2 more O at 3.54 Å]. Mo1 has 6 O (2 at 1.68, 2 at 1.92 and 2 at 2.39 Å, the nearest two 106° apart) [MoO₆ octahedron, uneven bonds, angles 70 to 106°]. Mo2 has 6 O (1 at 1.66, 4 at 1.86 to 2.06 and 1 at 2.31 Å) [MoO₆ octahedron, uneven bonds, angles 72 to 101°]. O1 has 2 Mo at 1.86 Å (179° apart). O2 has 2 Mo at 1.86 Å (157° apart) and 1 K at 3.41 Å. O3 and O4 have 1 Mo at 1.68 Å and 1 K at 2.63 to 2.80 Å. O5 has 4 Mo (2 at 2.03 and 2 at 2.39 Å, the nearest two 157° apart). O6 has 3 Mo (1 at 1.92, 1 at 2.06 and 1 at 2.31 Å, the nearest two 107° apart) and 1 K at 2.98 Å. O7 has 1 Mo at 1.66 Å and 2 K at 2.89 and 2.96 Å. The shortest Mo–Mo distance is 3.19 Å and K–Mo 3.87 Å.", "Formation energy: −2.065 eV per atom, from bcc K (space group Im-3m), bcc Mo (space group Im-3m) and O₂ molecules.", "Magnetism: no moments. No lower state with moments came from a search in r²SCAN, or from a start with high spins in r²SCAN0.", "r²SCAN had relaxed the crystal to 13.74 Å³ per atom.", "Band gap (r²SCAN0): 1.75 eV, indirect, from the zone-boundary point k = (0.5, 0.5, 0) to a point near k = (0, 0.5, 0.33). The least direct gap is 1.78 eV, at the zone-boundary point k = (0.5, 0.5, 0). On this structure r²SCAN's gap is 0.81 eV, and its least direct gap is 0.83 eV. Here k is in the reciprocal axes of the conventional cell. r²SCAN0 is meant for wide gaps. In our tests, those that it put under 5 eV were 0.8 eV too wide on average."]}, "run_times": {"this_calculation": ["The learned potential PET-MAD, first guess at the structure, which DFT may not use (26 atoms): 11 s on 4 vCPUs (Intel Xeon).", "r²SCAN single point, 3 runs (26 atoms): from 9 s (120 k-points) to 11 s (30 k-points, spin-polarised) on 16 vCPUs, summing to 29 s.", "r²SCAN single point, 3 runs (26 atoms): from 8 s (24 k-points, light settings) to 22 s (24 k-points, spin-polarised, light settings) on 4 vCPUs (AMD EPYC), summing to 38 s.", "r²SCAN relaxation (26 atoms, 30 k-points, 7 steps): 12 s on 16 vCPUs (AMD EPYC).", "r²SCAN0 single point, 3 runs (26 atoms): from 39 s (48 k-points) to 93 s (30 k-points, spin-polarised) on 16 vCPUs, summing to 2.9 min.", "r²SCAN0 single point, 2 runs (26 atoms, 30 k-points): 2.6 min and 12 min (spin-polarised) on 16 vCPUs.", "PBEsol+U single point (26 atoms, 9 k-points, spin-polarised): 11 s on 4 vCPUs (AMD EPYC).", "PBEsol+U search for the lowest filling of the orbitals (26 atoms, 9 k-points, spin-polarised, light settings): 3.6 min on 4 vCPUs (AMD EPYC).", "PBEsol+U single point (26 atoms, 9 k-points, spin-polarised): 8 s on 4 vCPUs (AMD EPYC).", "r²SCAN0 relaxation (26 atoms, 30 k-points, 9 steps): 3.6 min on 16 vCPUs (Intel Xeon).", "r²SCAN single point with band energies, 2 runs (26 atoms, 72 k-points): 16 s (bands at 53 k-points) and 33 s (bands at 117 k-points) on 16 vCPUs.", "r²SCAN0 single point with band energies (26 atoms, 48 k-points, bands at 3 k-points): 50 s on 16 vCPUs (AMD EPYC).", "Together these used 6.5 vCPU-hours."]}}